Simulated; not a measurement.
{"material": "amorphous SiO₂/largely crystalline HfO₂ with an oxide layer of 50% Lu and 50% Yb", "family": "dipole layers between amorphous silica and largely crystalline hafnia", "design": {"dopant": "Lu", "codopant": "Yb", "share": 50}, "added_cations_1e14_per_cm2": {"Lu": 3.63, "Yb": 3.63}, "method": "Learned potentials made this structure. NEP89 quenched the two films, and PET-MAD relaxed them, and then, with every mass set to 25 u, melted the middle of the stack at 5000 K, held it at 3200 K for 4.5 ps, cooled it to 1400 K in 9 ps and then to 100 K, and relaxed it. r²SCAN in VASP at 420 eV (PAW, Γ point, dipole correction) then relaxed it for up to 12 steps, towards 0.12 eV/Å. Atoms tagged 0 stayed where the potentials put them, and those tagged 2 moved as one body. A threshold shift is the vacuum step of a blank, which is the same stack with a layer of HfO₂, less this stack's. The learned potential is poor for open 4f shells, so it melted Lu in place of Yb, and only the DFT relaxation tells the two apart. There Yb is trivalent, with its 4f electrons held in the core, so their levels are left out of the gap. Our DFT code has no PAW file of Eu, Gd or Yb with 4f in the core, so VASP calculated these cells. The undoped ones are our DFT code's.", "check_against_measurements": "This method missed its check: for six elements, differences between mean shifts were 0.32 V off, where 0.25 was allowed and predicting no change gives 0.44. That supports a large change's direction, and not its size. The other quantities are unchecked. No measured shift was compared for Lu. No measured shift was compared for Yb.", "limits": "There is no silicon channel, gate metal or fixed charge, and the layer was put at the interface by hand. The potentials have no explicit long-range electrostatics. PET-MAD's energies favour large dipoles more than r²SCAN's do, so it probably exaggerates differences between layers. The slab's free faces can set its gap. The melt's height is fixed by an assumed volume for each oxide, which the added thickness mostly repeats.", "note": "This is one small glass. Its step scatters from glass to glass by 0.6 to 1.2 V, depending on the layer, so only the mean of many is a prediction. A state's shares are of its weight inside VASP's PAW spheres, and another division would give other shares.", "zero_of_the_shifts": "The blank only adds HfO₂ to HfO₂, which should shift nothing, yet its vacuum step lies 0.26 ± 0.05 V from that of the stack with no layer, for an unknown cause. So the zero of these shifts is unsure by about that much, and those from the blank were mostly more negative than the measured ones.", "threshold_shift_of_all_cells_V": {"mean": -0.288, "standard_error": 0.083, "cells": 128, "mean_from_the_stack_with_no_layer": -0.023}, "r2SCAN": {"vacuum_step_hafnia_less_silica_eV": -1.087, "slab_gap_eV": 3.936, "highest_filled_state_shares": {"O": 0.89, "Si": 0.0, "Hf": 0.02, "Yb": 0.07, "Lu": 0.01}, "lowest_empty_state_shares": {"O": 0.14, "Si": 0.0, "Hf": 0.84, "Yb": 0.01, "Lu": 0.01}, "threshold_shift_V": 0.118, "largest_force_left_eV_per_angstrom": 1.066, "dopants": {"Lu": {"effective_coordination_number": 5.09, "oxygen_bond_angstrom": 2.196, "share_of_its_oxygens_on_Si": 0.3, "share_of_its_oxygens_on_Hf": 0.7}, "Yb": {"effective_coordination_number": 4.88, "oxygen_bond_angstrom": 2.216, "share_of_its_oxygens_on_Si": 0.35, "share_of_its_oxygens_on_Hf": 0.59}}, "Si_O_Si_bridges": 41, "oxygens_on_one_Si": 14, "O_O_bonds": 0}, "structure_from_the_learned_potentials": {"cell_angstrom": [10.5, 10.5, 29.0], "elements": "O O O Si O O Si O O Si Si Si O O Si Si O Si O Si O Si Si Si O O Si O Si O O O Si Si O O Si O O Si O O Si O O O O O O O O O O Si O Si Si O O Si O O O O O O O O Si O O O O Hf Hf O O O O O O O O Hf Hf O O Hf O O O Hf O O O O Hf Hf O O O O Hf O Hf O O O Hf O Hf Hf O O O O O Hf Hf Hf O O O Hf Hf O O Hf O Hf O O O Hf O Hf O O O O Hf O Hf O O O O Yb O O O Lu O O Yb Lu O O O O Yb Lu Yb Lu", "tags": "01101111001111000100001000001101110101111011110100001100111001111000101021211221222121121211111111222211122221221211122112212211122222112112221111111111111111111111", "positions_angstrom": [[9.99, 1.163, 5.258], [9.256, 6.978, 11.243], [4.133, 7.595, 15.856], [6.334, 0.602, 7.047], [10.343, 8.149, 9.201], [6.982, 1.214, 10.756], [3.094, 4.353, 13.664], [2.916, 5.533, 16.991], [8.33, 4.993, 7.75], [7.31, 4.896, 9.014], [0.236, 1.755, 9.139], [3.701, 7.624, 9.169], [1.353, 7.542, 11.305], [0.76, 3.028, 9.999], [10.016, 8.405, 7.638], [2.273, 7.023, 6.868], [2.165, 5.665, 5.969], [7.729, 7.431, 10.865], [5.89, 4.426, 8.334], [10.462, 2.546, 6.047], [2.137, 4.033, 8.039], [7.879, 7.685, 5.824], [4.016, 5.293, 11.134], [8.198, 4.75, 6.133], [9.816, 9.944, 7.137], [5.176, 10.099, 6.495], [4.969, 8.501, 6.717], [7.59, 0.715, 6.029], [0.52, 10.182, 14.307], [7.225, 6.311, 9.778], [8.616, 7.689, 7.262], [3.276, 5.538, 12.566], [8.304, 2.286, 10.737], [0.124, 7.05, 10.364], [2.608, 6.528, 8.393], [7.856, 3.668, 9.995], [9.007, 10.452, 5.812], [1.03, 8.862, 13.531], [2.885, 4.428, 10.369], [6.818, 10.17, 9.995], [9.319, 1.403, 9.836], [3.49, 7.952, 6.273], [4.189, 5.942, 16.106], [6.714, 7.56, 12.11], [3.599, 2.928, 12.967], [1.232, 0.495, 9.202], [8.546, 9.016, 5.06], [3.495, 9.987, 15.145], [6.987, 0.029, 8.412], [0.841, 7.789, 6.917], [8.214, 6.169, 5.29], [1.482, 3.083, 5.686], [7.883, 8.969, 10.25], [2.024, 8.662, 12.262], [6.249, 7.796, 5.979], [5.566, 3.624, 6.935], [1.554, 4.355, 9.504], [5.281, 4.321, 11.196], [2.907, 9.009, 9.448], [2.477, 4.132, 6.454], [10.492, 2.224, 7.629], [9.505, 0.137, 14.056], [5.52, 9.703, 10.83], [3.622, 1.172, 10.062], [4.231, 6.753, 10.412], [5.664, 2.043, 7.247], [4.088, 3.887, 6.307], [4.992, 8.235, 8.306], [2.543, 0.001, 10.029], [6.736, 4.058, 5.886], [0.51, 5.59, 9.758], [9.41, 3.754, 5.703], [3.558, 0.446, 21.926], [6.286, 10.476, 19.356], [2.145, 5.703, 22.411], [2.428, 2.138, 20.343], [1.995, 9.251, 20.338], [8.766, 2.204, 23.89], [8.768, 9.2, 23.891], [2.3, 5.945, 20.297], [1.03, 0.453, 22.125], [6.281, 3.954, 22.126], [0.708, 9.204, 23.937], [5.413, 8.955, 12.727], [10.062, 0.452, 23.518], [10.109, 6.389, 19.532], [4.732, 5.056, 19.535], [2.146, 9.203, 22.411], [6.292, 2.859, 17.312], [8.767, 5.704, 23.893], [1.095, 4.174, 18.728], [9.829, 4.288, 19.707], [7.689, 9.284, 20.304], [8.582, 4.154, 18.235], [7.644, 5.683, 20.26], [5.198, 0.735, 13.029], [2.729, 8.911, 16.696], [4.7, 1.701, 17.263], [8.809, 7.447, 21.933], [3.516, 9.201, 23.884], [8.81, 0.448, 21.934], [0.708, 2.204, 23.938], [9.895, 9.228, 17.307], [3.208, 7.877, 18.458], [1.333, 7.555, 19.389], [6.282, 0.455, 22.125], [3.556, 3.95, 21.927], [1.028, 3.953, 22.123], [4.809, 7.453, 23.512], [8.384, 8.015, 17.288], [7.398, 9.204, 22.418], [2.144, 2.204, 22.41], [5.958, 10.288, 17.385], [5.956, 2.203, 23.939], [3.418, 3.056, 17.98], [7.546, 1.508, 19.998], [10.165, 2.301, 19.996], [4.809, 0.452, 23.511], [10.062, 3.952, 23.517], [9.328, 0.605, 19.936], [0.771, 9.858, 15.884], [1.031, 7.452, 22.124], [6.283, 7.454, 22.127], [2.966, 4.03, 19.655], [4.809, 3.953, 23.511], [5.956, 5.703, 23.939], [4.896, 1.424, 19.322], [3.403, 1.1, 14.079], [4.088, 4.908, 14.836], [7.396, 2.204, 22.417], [3.514, 2.201, 23.881], [3.516, 5.704, 23.882], [0.709, 5.702, 23.937], [10.062, 7.452, 23.516], [9.044, 0.492, 17.861], [8.311, 7.458, 19.556], [3.558, 7.449, 21.926], [6.397, 7.426, 18.735], [10.075, 9.055, 19.321], [8.807, 3.951, 21.934], [7.397, 5.704, 22.419], [5.956, 9.205, 23.938], [3.229, 0.325, 19.816], [8.066, 2.239, 14.942], [5.75, 5.906, 16.626], [3.536, 8.366, 12.731], [0.979, 7.95, 17.417], [7.494, 0.757, 13.704], [10.437, 2.844, 16.149], [1.611, 4.032, 14.275], [1.34, 1.055, 13.908], [6.274, 8.237, 16.499], [8.697, 2.355, 12.299], [6.542, 9.294, 14.409], [10.189, 2.568, 14.106], [4.869, 2.25, 11.304], [4.794, 9.447, 20.114], [3.045, 0.087, 17.801], [2.083, 10.151, 11.573], [3.569, 2.213, 15.643], [1.883, 3.715, 16.582], [4.564, 7.221, 19.91], [6.451, 4.842, 18.365], [8.488, 2.411, 16.98]]}, "structure_after_r2SCAN": {"cell_angstrom": [10.5, 10.5, 29.0], "elements": "O O O Si O O Si O O Si Si Si O O Si Si O Si O Si O Si Si Si O O Si O Si O O O Si Si O O Si O O Si O O Si O O O O O O O O O O Si O Si Si O O Si O O O O O O O O Si O O O O Hf Hf O O O O O O O O Hf Hf O O Hf O O O Hf O O O O Hf Hf O O O O Hf O Hf O O O Hf O Hf Hf O O O O O Hf Hf Hf O O O Hf Hf O O Hf O Hf O O O Hf O Hf O O O O Hf O Hf O O O O Yb O O O Lu O O Yb Lu O O O O Yb Lu Yb Lu", "tags": "01101111001111000100001000001101110101111011110100001100111001111000101021211221222121121211111111222211122221221211122112212211122222112112221111111111111111111111", "positions_angstrom": [[9.99, 1.163, 5.258], [9.261, 6.966, 11.248], [3.992, 7.591, 15.834], [6.334, 0.602, 7.047], [10.329, 8.135, 9.196], [6.945, 1.224, 10.746], [2.964, 4.322, 13.629], [2.799, 5.505, 16.927], [8.33, 4.993, 7.75], [7.31, 4.896, 9.014], [0.222, 1.76, 9.148], [3.696, 7.629, 9.179], [1.359, 7.598, 11.286], [0.753, 3.036, 10.001], [10.016, 8.405, 7.638], [2.273, 7.023, 6.868], [2.165, 5.665, 5.969], [7.733, 7.434, 10.874], [5.89, 4.426, 8.334], [10.462, 2.546, 6.047], [2.137, 4.033, 8.039], [7.879, 7.685, 5.824], [3.991, 5.282, 11.146], [8.198, 4.75, 6.133], [9.816, 9.944, 7.137], [5.176, 10.099, 6.495], [4.969, 8.501, 6.717], [7.59, 0.715, 6.029], [0.465, 10.137, 14.23], [7.221, 6.298, 9.801], [8.616, 7.689, 7.262], [3.088, 5.483, 12.495], [8.263, 2.294, 10.722], [0.135, 7.063, 10.374], [2.608, 6.528, 8.393], [7.839, 3.679, 9.995], [9.007, 10.452, 5.812], [1.129, 8.803, 13.569], [2.967, 4.343, 10.303], [6.81, 10.165, 9.996], [9.288, 1.428, 9.817], [3.49, 7.952, 6.273], [4.073, 5.938, 16.05], [6.733, 7.586, 12.133], [3.483, 2.9, 12.927], [1.199, 0.49, 9.305], [8.546, 9.016, 5.06], [3.368, 9.985, 15.115], [6.987, 0.029, 8.412], [0.841, 7.789, 6.917], [8.214, 6.169, 5.29], [1.482, 3.083, 5.686], [7.877, 8.958, 10.227], [2.102, 8.632, 12.282], [6.249, 7.796, 5.979], [5.566, 3.624, 6.935], [1.58, 4.348, 9.512], [5.271, 4.33, 11.3], [2.902, 9.024, 9.43], [2.477, 4.132, 6.454], [10.492, 2.224, 7.629], [9.445, -0.021, 13.836], [5.509, 9.691, 10.813], [3.639, 1.205, 10.0], [4.222, 6.726, 10.405], [5.664, 2.043, 7.247], [4.088, 3.887, 6.307], [4.992, 8.235, 8.306], [2.573, 0.012, 10.046], [6.736, 4.058, 5.886], [0.565, 5.596, 9.805], [9.41, 3.754, 5.703], [3.457, 0.479, 21.817], [6.162, 10.504, 19.295], [2.044, 5.735, 22.302], [2.339, 2.172, 20.251], [1.885, 9.283, 20.252], [8.665, 2.237, 23.782], [8.667, 9.233, 23.783], [2.191, 5.972, 20.205], [0.929, 0.486, 22.017], [6.18, 3.987, 22.017], [0.607, 9.236, 23.829], [5.425, 8.95, 12.734], [9.961, 0.485, 23.409], [9.984, 6.406, 19.45], [4.66, 5.106, 19.51], [2.045, 9.235, 22.303], [6.197, 2.862, 17.274], [8.666, 5.737, 23.784], [1.009, 4.185, 18.684], [9.71, 4.328, 19.649], [7.584, 9.323, 20.215], [8.478, 4.195, 18.176], [7.507, 5.722, 20.175], [5.148, 0.739, 13.01], [2.602, 8.94, 16.628], [4.581, 1.734, 17.218], [8.708, 7.48, 21.825], [3.415, 9.233, 23.775], [8.709, 0.481, 21.826], [0.607, 2.236, 23.83], [9.765, 9.232, 17.248], [3.089, 7.921, 18.397], [1.211, 7.58, 19.318], [6.181, 0.488, 22.017], [3.456, 3.983, 21.819], [0.928, 3.985, 22.014], [4.709, 7.485, 23.404], [8.212, 8.086, 17.206], [7.297, 9.236, 22.31], [2.043, 2.236, 22.302], [5.816, 10.314, 17.334], [5.855, 2.236, 23.83], [3.342, 3.112, 17.916], [7.427, 1.532, 19.911], [10.017, 2.324, 19.903], [4.708, 0.484, 23.403], [9.961, 3.985, 23.408], [9.203, 0.617, 19.846], [0.62, 9.888, 15.843], [0.93, 7.485, 22.016], [6.182, 7.487, 22.019], [2.891, 4.065, 19.602], [4.709, 3.985, 23.403], [5.855, 5.735, 23.831], [4.779, 1.435, 19.26], [3.326, 1.063, 14.034], [3.987, 4.926, 14.754], [7.295, 2.237, 22.309], [3.414, 2.234, 23.773], [3.416, 5.737, 23.774], [0.608, 5.734, 23.829], [9.961, 7.485, 23.408], [8.926, 0.48, 17.786], [8.193, 7.493, 19.487], [3.458, 7.481, 21.818], [6.257, 7.482, 18.672], [9.948, 9.054, 19.25], [8.706, 3.984, 21.826], [7.296, 5.736, 22.311], [5.855, 9.238, 23.83], [3.128, 0.341, 19.742], [8.037, 2.114, 14.984], [5.638, 5.92, 16.559], [3.602, 8.238, 12.714], [0.859, 7.976, 17.366], [7.491, 0.75, 13.599], [10.375, 2.679, 16.167], [1.488, 3.987, 14.257], [1.258, 1.037, 13.859], [6.072, 8.268, 16.511], [8.657, 2.38, 12.275], [6.474, 9.31, 14.44], [10.107, 2.525, 14.069], [4.8, 2.268, 11.329], [4.682, 9.466, 20.042], [2.928, 0.135, 17.738], [2.251, 10.146, 11.635], [3.462, 2.195, 15.582], [1.722, 3.711, 16.574], [4.44, 7.277, 19.83], [6.324, 4.87, 18.268], [8.401, 2.428, 16.998]]}, "run_times": ["melt and quench of 2 cells with the learned potential PET-MAD, 64 runs (164 atoms): 2,031 to 5,452 s each on 4 vCPUs (AMD EPYC, Intel Xeon).", "r²SCAN relaxation in VASP, 128 runs (164 atoms): 2,058 to 8,592 s each on 16 vCPUs (AMD EPYC, Intel Xeon).", "HSE06 single point in VASP, 4 runs (164 atoms): 1,301 to 2,022 s each on 16 vCPUs (AMD EPYC, Intel Xeon)."]}